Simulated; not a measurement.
{"formula": "Ni5Pt3", "space_group": "P4/mmm", "property": "magnetocrystalline anisotropy and orbital moments", "method": {"name": "r²SCAN with spin–orbit coupling, in the projected form, by second variation, summed by tetrahedra", "program": "dft", "known_error": "On 20 ferromagnetic metals in our tests, given their measured structures and orders, it had the measured easy direction for 16 and the anisotropy constant within a factor of two for 10, but another order can reverse its sign. r²SCAN has no unique form for spins that can tilt. On 60 random magnets with small cells, in the DFT code but with smearing, older PAW data and coarser k-meshes, the spin–orbit part in its multicollinear form, which we trust less, differed from the projected form's by a median of 21%, and had the other sign for 6. In the projected form, second variation came within 10% of self-consistent runs for 56 of the 58 of those that had both."}, "notes": ["With so heavy an element, second variation can be a third off a self-consistent result.", "The anisotropy is for 0 K, and includes the dipolar energy. We haven't tested the orbital moments against measurements.", "An element's sites are numbered as they come in the structure.", "The remaining notes are on the crystal's structure and ground state.", "r²SCAN can give a metal moments that are too large, or that the real one lacks, and can choose the wrong order."], "caution": "The crystal's structure or ground state is in some doubt; see the notes after the results.", "values": {"anisotropy_constant_MJ_per_m3": -0.64, "anisotropy_energy_meV_per_magnetic_atom": -0.08, "easy_plane_at_right_angles_to": "c", "direction_is_clear_of_the_k_point_error": true, "field_that_turns_it_out_of_the_plane_T": 2.7, "spin_magnetisation_T": 0.6, "orbital_moments_μB": {"spins along c": {"Ni1": 0.034, "Ni2": 0.055, "Ni3": 0.047, "Pt1": 0.071, "Pt2": 0.08}, "spins along [110]": {"Ni1": 0.012, "Ni2": 0.04, "Ni3": 0.039, "Pt1": 0.086, "Pt2": 0.102}}}, "structure": {"cell": {"a": 2.68, "c": 13.931}, "sites": [["Ni", "1a", 0, 0, 0], ["Ni", "2g", 0, 0, 0.2601], ["Ni", "2h", 0.5, 0.5, 0.37], ["Pt", "1b", 0, 0, 0.5], ["Pt", "2h", 0.5, 0.5, 0.1299]], "relaxed_in": "r²SCAN", "starting_structure": "a calculated one from the Alexandria database"}, "ground_state": {"method": "r²SCAN", "program": "dft", "energy_above_hull_meV_per_atom": 37, "magnetic_order": "ferromagnetic"}, "notes_on_the_results": {"notes": ["Spin–orbit coupling is added to the collinear state by second variation. In r²SCAN the spin moments within atomic spheres are Ni1 0.98, Ni2 0.90, Ni3 0.88, Pt1 0.28, Pt2 0.34 μB. The magnetic atoms are taken to be those of Ni1, Ni2 and Ni3.", "The spins lie in the plane at right angles to c. Along c they cost 0.080 meV per magnetic atom more, so K = −0.64 MJ/m³, to within about 0.19 from the k-points and how they are summed.", "In meV per magnetic atom, the energy along [110] less that along c is made of −0.0295 from spin–orbit coupling in second variation with smearing, −0.0486 from removing the smearing and −0.0020 from the dipolar fields between the atoms (without a sample's shape). Half the change in each element's spin–orbit energy is Ni +0.0629, Pt +0.0335. That splits what two elements cause together equally between them, and would add up to the first part if second order were exact. Here the shares add up to +0.0965, which is far from it, so they are at best a rough guide to which element causes the anisotropy.", "Orbital moments are means over a site's atoms, projected on orthogonalised (Löwdin) atomic orbitals, in second variation, and positive where parallel to the atom's spin.", "As a magnet it has no easy axis, and so no magnetic hardness.", "The dipolar part is summed over the spin density of the run without spin–orbit coupling. It leaves out each atom's field on itself, taking an atom to be all the points that lie nearest to it.", "In its projected form, r²SCAN sees the spin density only along the direction that is being tested, so a tilt of the spins away from that direction has no exchange field.", "By the DFT code's own check, second variation's spin–orbit part may be off even in sign, through terms of higher order in the coupling or too coarse a k-mesh.", "The finest k-mesh has 10,800 points. The directions' energies are summed on it by tetrahedra, which have no smearing but converge more slowly with the k-mesh. The density, the spin and orbital moments and the elements' shares have a Gaussian smearing of 0.1 eV. The PAW data and the cutoff, of 627 eV, are the defaults of the DFT code.", "The remaining notes are on the crystal's structure and ground state.", "Another structure of this formula, one from Alexandria in space group Cmmm, lies 23 meV per atom below the crystal."]}, "run_times": {"this_property": ["r²SCAN single point (8 atoms, 400 k-points, spin-polarised): 65 s on 4 vCPUs (Intel Xeon).", "NumPy and SciPy, dipolar sum over the spin density: 6 s on 4 vCPUs (Intel Xeon).", "r²SCAN single point with force-theorem magnetic anisotropy, continued from the converged state, 2 runs (8 atoms, 400 k-points, spin-polarised): 6.8 min (3,200-point k-mesh for the non-self-consistent bands) and 15 min (10,800-point k-mesh for the non-self-consistent bands) on 4 vCPUs (Intel Xeon).", "Together these used 93 vCPU-minutes."]}}